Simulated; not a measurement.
{"formula": "Au3P11", "space_group": "Cm", "property": "Pockels effect", "method": {"name": "r²SCAN perturbation theory for χ⁽²⁾, the Raman tensors, the Born charges and the vibrations at Γ, in a clamped cell at 0 K and at low optical frequency", "program": "The DFT code, with our own scripts for combining those by Veithen, Gonze and Ghosez's formula", "known_error": "In our tests on three crystals whose gaps in r²SCAN are under 1.5 eV, CdSe's r was 0.9 times the measured one, GaAs's 1.4 times, and CuCl's had the wrong sign."}, "notes": ["r is in Voigt's notation, with x along a, y along b and z normal to both. Symmetry gives the entries that aren't listed, and all change sign in the inverted crystal.", "Each largest value is over all polarisations of the light and directions of the field. The field's sense, which isn't given, is the one that makes r positive, and its parts' signs follow that.", "A field E changes the refractive index n by −n³rE/2.", "The electrons' and the ions' parts are given for the six largest entries only.", "The values leave out spin–orbit coupling."], "caution": "The crystal's structure or ground state is in some doubt; see the notes after the results.", "values": {"largest_r_pm_per_V": 1.51, "largest_n3r_pm_per_V": 80.4, "largest_n3r_over_the_permittivity_along_the_field_pm_per_V": 5.44, "of_the_largest_r": {"light_polarised": "at θ = 8° from z and φ = 0° from x", "field": "along z", "electrons_part_pm_per_V": 0.86, "ions_part_pm_per_V": 0.65, "clamped_permittivity_along_the_field": 14.8, "vibrations_that_give_most": [{"frequency_cm-1": 26, "part_pm_per_V": 0.69, "kinetic_energy": "92% on Au"}, {"frequency_cm-1": 41, "part_pm_per_V": -0.41, "kinetic_energy": "85% on Au and 15% on P"}]}, "r_pm_per_V": {"r33": 1.49, "r42": -1.25, "r11": 1.04, "r23": -0.65, "r13": 0.65, "r62": -0.15, "r53": 0.13, "r21": 0.08, "r51": 0.07, "r31": -0.05}, "electrons_parts_pm_per_V": {"r33": 0.9, "r42": -1.24, "r11": 1.05, "r23": -1.28, "r13": 0.04, "r62": 0.02}, "ions_parts_pm_per_V": {"r33": 0.6, "r42": -0.01, "r11": -0.01, "r23": 0.62, "r13": 0.61, "r62": -0.17}, "refractive_indices_for_light_polarised": {"along b": 3.704, "along a": 3.731, "along z": 3.762}}, "structure": {"cell": {"a": 12.907, "b": 7.536, "c": 6.506, "beta": 118.89}, "sites": [["Au", "2a", 0, 0, 0], ["Au", "2a", 0.3034, 0, 0.8752], ["Au", "2a", 0.6005, 0, 0.7998], ["P", "2a", 0.0996, 0, 0.7559], ["P", "2a", 0.5121, 0, 0.0583], ["P", "2a", 0.7823, 0, 0.7498], ["P", "4b", 0.0161, 0.2347, 0.5353], ["P", "4b", 0.0747, 0.2513, 0.2644], ["P", "4b", 0.2642, 0.2688, 0.5254], ["P", "4b", 0.3336, 0.3492, 0.292]], "relaxed_in": "r²SCAN", "starting_structure": "a calculated one from the Open Quantum Materials Database"}, "ground_state": {"method": "r²SCAN", "program": "dft", "energy_above_hull_meV_per_atom": 20, "magnetic_order": "none"}, "notes_on_the_results": {"notes": ["The electrons' response keeps r²SCAN's own gap, which is about 0.8 eV on its k-mesh, though a mesh can miss the band edges. The cell is clamped, as above its acoustic resonances, so the part that a piezoelectric strain adds is left out.", "An assumed error of 0.06 eV/Å² in the force constants could change the largest r by about 0.16 pm/V.", "The product n³r is largest for about the same light and field as r.", "The ratio of n³r to the clamped permittivity along the field is largest for about the same light and field as r.", "The remaining notes are on the crystal's structure and ground state.", "The crystal's relaxation moved far from the starting structure.", "At its size, the gap in r²SCAN is typically 20 to 40% too narrow, by our tests, and can be under half the real one."]}, "run_times": {"this_property": ["r²SCAN DFPT Raman tensors and χ⁽²⁾ with their ground state (14 atoms, 36 k-points, 392-point k-mesh for the density and further k-points of its own for the field's response): 12 min on 16 vCPUs (AMD EPYC).", "r²SCAN DFPT Γ-point phonons, permittivity and Born charges with their ground state (14 atoms, 80 k-points, 252-point k-mesh for the density and further k-points of its own for the field's response): 9.2 min on 16 vCPUs (Intel Xeon).", "Together these used 5.7 vCPU-hours."]}}